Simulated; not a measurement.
{"material": "YRh₂ on SiGe(001)", "family": "metallic compounds on silicon and germanium", "design": {"semiconductor": "SiGe", "face": "(001)", "contact": "YRh2"}, "name": "YRh₂ on SiGe(001)", "semiconductor": "SiGe", "semiconductor_face": "(001)", "contact": "YRh2", "contact_structure": "relaxed from COD 1537870", "contact_space_group": "Fd-3m", "spin": "none, so any magnetic order is left out", "terminating_element": null, "segregated_element": null, "method": "Periodic cells of alternating semiconductor and contact, each with two interfaces and its own orientation of the contact, which takes the strain. The learned potential PET-MAD chose each cell's endings and arrangement. Our DFT code then relaxed all but the semiconductor's middle in r²SCAN (PAW, 480 eV). A barrier joins r²SCAN's Fermi level to the bulk's HSE06 band edges through the electrostatic potential in that middle, with spin–orbit coupling in the valence edge. It and the interface energy are means of the cell's two interfaces. The interface energy is against the bulk semiconductor and the strained contact, whose strain energy is the learned potential's, at the chemical potentials given, which are in the middle of any range that is left free, and against the pure element for any added atoms. That with no reservoir has each cell at the potentials that favour it least, of those that the two crystals allow. A relaxation has settled once its forces are under 0.12 eV/Å and the next step promises under 0.03 eV, or once they are under 0.35 eV/Å and two steps have gained under 0.03 eV.", "check_against_measurements": {"summary": "This method failed its comparison with measurements on such contacts. Against published barriers of 12 compound contacts on Si and Ge, half of them sputtered nitrides and most with one reading, it was 0.30 eV off (root mean square). The difference between two contacts was 0.36 eV off, which is worse than the 0.26 eV of predicting none, and had the right sign in only 7 of 18 pairs that differ by 0.2 eV or more. Three of the nitrides, including the worst miss, had an amorphous layer at the interface, which the calculation lacks, but it fails without them too. SiGe and interface energies are unchecked. So these values are this method's, and aren't known to be a real contact's.", "properties": {}}, "notes": ["every interface is clean and at 0 K; the search lets the outer 3 to 4 Å of each crystal mix, which for a reactive metal can take up most or all of the contact, as that may be only 11 Å thick", "the search is short and can miss the lowest arrangement, and the barriers have no image lowering or band bending", "the k-mesh is shifted to leave out the zone's centre, so states at a band's very edge aren't sampled; a negative barrier means that the Fermi level lies in the band, and its size is rough", "VASP supplied the band edges' small steps from the k-mesh to the true extrema, and the spin–orbit shift", "SiGe is an ordered crystal, which stands for the alloy with equal parts"], "caution": "Some of these results are doubtful; see the notes after them.", "electron_barrier_eV": 0.37, "hole_barrier_eV": 0.67, "hse06_band_gap_eV": 1.03, "interface_energy_J_per_m2": -0.4, "interface_energy_with_no_reservoir_J_per_m2": 0.25, "values_are": "means over the cells", "cells_without_a_result": 0, "barrier_standard_error_eV": 0.1, "barrier_standard_error_is": "from the 0.14 eV by which such a contact's cells usually scatter", "chemical_potentials_against_the_elements_eV": {"Si": 0.01, "Ge": 0.01, "Y": -1.19, "Rh": -0.59}, "cells": [{"contact_face": "(100)", "contact_strains_percent": [4.6, 4.6], "area_angstrom2": 61.5, "formula": "Ge36Rh34Si40Y20", "electron_barrier_eV": 0.38, "hole_barrier_eV": 0.65, "interface_energy_J_per_m2": -0.51, "rough_electron_barriers_at_the_semiconductors_upper_and_lower_faces_from_the_field_in_its_middle_eV": [0.45, 0.31], "k_mesh": [4, 4, 1], "largest_force_eV_per_angstrom": 0.049, "relaxation_settled": true, "thickest_mixed_layer_angstrom": 3.1, "contact_atoms": 54, "contact_atoms_over_3.6_angstrom_from_the_semiconductors": 28, "structure_from_the_learned_potential": {"lattice_angstrom": [[7.841, 0.0, 0.0], [0.0, 7.841, 0.0], [0.748, 2.142, 41.495]], "species": ["Y", "Y", "Rh", "Rh", "Rh", "Rh", "Y", "Y", "Si", "Si", "Rh", "Rh", "Si", "Si", "Rh", "Ge", "Y", "Ge", "Ge", "Ge", "Y", "Si", "Si", "Si", "Si", "Ge", "Ge", "Ge", "Ge", "Si", "Si", "Si", "Si", "Ge", "Ge", "Ge", "Ge", "Si", "Si", "Si", "Si", "Ge", "Ge", "Ge", "Ge", "Si", "Si", "Si", "Si", "Ge", "Ge", "Ge", "Ge", "Si", "Si", "Si", "Si", "Ge", "Ge", "Ge", "Ge", "Si", "Si", "Si", "Si", "Ge", "Ge", "Ge", "Ge", "Si", "Si", "Si", "Si", "Ge", "Ge", "Ge", "Ge", "Si", "Si", "Si", "Si", "Ge", "Y", "Y", "Ge", "Ge", "Si", "Rh", "Ge", "Rh", "Si", "Rh", "Si", "Si", "Y", "Y", "Rh", "Rh", "Rh", "Rh", "Y", "Y", "Rh", "Rh", "Rh", "Rh", "Y", "Y", "Rh", "Rh", "Rh", "Rh", "Y", "Y", "Rh", "Rh", "Rh", "Rh", "Y", "Y", "Rh", "Rh", "Rh", "Rh", "Y", "Y", "Rh", "Rh", "Rh", "Rh"], "cartesian_positions_angstrom": [[6.514, 7.098, -15.741], [2.763, 2.976, -15.679], [3.719, 0.194, -14.97], [5.56, 2.024, -14.903], [1.838, 5.997, -14.38], [7.531, 3.883, -14.14], [0.733, 1.104, -13.584], [4.673, 4.971, -13.629], [7.582, 6.083, -13.226], [1.887, 3.92, -13.01], [5.686, 7.792, -12.894], [3.6, 2.034, -12.799], [3.196, 7.468, -12.847], [5.99, 2.368, -12.707], [1.771, 5.973, -11.572], [7.201, 7.127, -10.985], [7.452, 4.175, -10.925], [3.798, 2.706, -10.464], [0.072, 1.5, -10.401], [3.977, 5.06, -10.493], [3.992, 7.827, -10.182], [1.905, 5.773, -9.209], [5.874, 2.063, -9.1], [5.953, 5.944, -9.077], [1.942, 1.962, -8.973], [1.986, 7.749, -7.685], [1.911, 3.939, -7.624], [5.881, 0.072, -7.618], [5.911, 3.97, -7.616], [3.906, 3.933, -6.267], [3.911, -0.013, -6.237], [-0.005, 3.928, -6.211], [0.028, -0.001, -6.276], [3.921, 5.881, -4.852], [3.921, 1.96, -4.852], [0.0, 5.881, -4.852], [0.0, 1.96, -4.852], [5.881, 1.96, -3.465], [5.881, 5.881, -3.465], [1.96, 1.96, -3.465], [1.96, 5.881, -3.465], [5.881, 3.921, -2.079], [5.881, 0.0, -2.079], [1.96, 3.921, -2.079], [1.96, 0.0, -2.079], [0.0, 0.0, -0.693], [0.0, 3.921, -0.693], [3.921, 0.0, -0.693], [3.921, 3.921, -0.693], [0.0, 1.96, 0.693], [0.0, 5.881, 0.693], [3.921, 1.96, 0.693], [3.921, 5.881, 0.693], [1.96, 5.881, 2.079], [1.96, 1.96, 2.079], [5.881, 5.881, 2.079], [5.881, 1.96, 2.079], [1.96, 0.0, 3.465], [1.96, 3.921, 3.465], [5.881, 0.0, 3.465], [5.881, 3.921, 3.465], [3.921, 3.921, 4.852], [3.921, 0.0, 4.852], [7.841, 3.921, 4.852], [7.841, 0.0, 4.852], [3.92, 5.877, 6.19], [3.922, 1.962, 6.293], [7.849, 5.865, 6.244], [7.833, 1.978, 6.251], [5.842, 5.841, 7.585], [2.007, 5.788, 7.601], [1.924, 1.994, 7.676], [5.911, 2.001, 7.706], [1.985, 7.78, 8.919], [5.919, 7.785, 8.989], [5.829, 3.984, 9.095], [1.976, 3.923, 9.138], [0.068, 7.03, 10.252], [3.921, 0.17, 10.288], [7.804, 4.589, 10.332], [3.936, 4.089, 10.652], [3.656, 6.178, 11.854], [1.861, 1.086, 12.017], [6.005, 0.603, 12.246], [7.613, 3.225, 12.364], [0.184, 6.446, 12.659], [4.165, 2.89, 12.686], [5.82, 5.135, 12.784], [1.856, 3.74, 13.78], [2.263, 6.361, 13.971], [4.765, 6.829, 14.155], [6.03, 2.703, 14.266], [0.463, 0.295, 14.545], [4.396, 4.378, 14.658], [3.398, 1.368, 15.232], [7.372, 5.209, 15.293], [6.219, 0.263, 15.708], [2.457, 4.194, 16.064], [0.497, 2.265, 15.83], [4.366, 6.1, 16.274], [1.612, 7.054, 17.101], [5.438, 3.195, 17.184], [2.411, 2.249, 17.84], [6.42, 6.265, 17.871], [4.484, 0.352, 17.865], [0.495, 4.162, 17.877], [3.436, 5.131, 18.935], [7.443, 1.202, 18.676], [4.36, 2.246, 19.69], [0.535, 6.149, 19.682], [2.498, 0.283, 19.669], [6.401, 4.292, 19.688], [5.43, 7.194, 20.546], [1.426, 3.195, 20.575], [6.407, 2.225, 21.34], [2.483, 6.195, 21.539], [0.518, 0.302, 21.475], [4.415, 4.22, 21.437], [7.434, 5.284, 22.376], [3.378, 1.216, 22.373], [0.461, 2.341, 23.216], [4.514, 6.151, 23.247], [6.34, 0.318, 23.213], [2.468, 4.167, 23.246], [1.481, 7.161, 24.293], [5.399, 3.26, 23.882], [2.367, 2.176, 25.053], [6.473, 6.274, 25.114], [4.368, 0.214, 25.052], [0.589, 4.285, 25.125]]}, "structure_relaxed_in_r2scan": {"lattice_angstrom": [[7.841, 0.0, 0.0], [0.0, 7.841, 0.0], [0.807, 2.152, 41.594]], "species": ["Y", "Y", "Rh", "Rh", "Rh", "Rh", "Y", "Y", "Si", "Si", "Rh", "Rh", "Si", "Si", "Rh", "Ge", "Y", "Ge", "Ge", "Ge", "Y", "Si", "Si", "Si", "Si", "Ge", "Ge", "Ge", "Ge", "Si", "Si", "Si", "Si", "Ge", "Ge", "Ge", "Ge", "Si", "Si", "Si", "Si", "Ge", "Ge", "Ge", "Ge", "Si", "Si", "Si", "Si", "Ge", "Ge", "Ge", "Ge", "Si", "Si", "Si", "Si", "Ge", "Ge", "Ge", "Ge", "Si", "Si", "Si", "Si", "Ge", "Ge", "Ge", "Ge", "Si", "Si", "Si", "Si", "Ge", "Ge", "Ge", "Ge", "Si", "Si", "Si", "Si", "Ge", "Y", "Y", "Ge", "Ge", "Si", "Rh", "Ge", "Rh", "Si", "Rh", "Si", "Si", "Y", "Y", "Rh", "Rh", "Rh", "Rh", "Y", "Y", "Rh", "Rh", "Rh", "Rh", "Y", "Y", "Rh", "Rh", "Rh", "Rh", "Y", "Y", "Rh", "Rh", "Rh", "Rh", "Y", "Y", "Rh", "Rh", "Rh", "Rh", "Y", "Y", "Rh", "Rh", "Rh", "Rh"], "cartesian_positions_angstrom": [[6.436, 7.136, -15.789], [2.719, 2.954, -15.716], [3.649, 0.155, -15.03], [5.504, 2.042, -14.992], [1.813, 6.008, -14.47], [7.473, 3.905, -14.254], [0.66, 1.151, -13.639], [4.609, 4.983, -13.712], [7.58, 6.11, -13.329], [1.808, 3.944, -13.044], [5.681, 7.758, -12.907], [3.514, 2.053, -12.844], [3.143, 7.499, -12.888], [5.882, 2.321, -12.783], [1.718, 5.975, -11.609], [7.328, 7.255, -11.043], [7.194, 4.289, -11.085], [3.821, 2.683, -10.5], [0.138, 1.658, -10.388], [3.994, 5.051, -10.488], [4.116, 7.797, -10.273], [1.888, 5.754, -9.274], [5.924, 2.063, -9.075], [6.058, 5.938, -9.008], [2.005, 1.922, -8.929], [2.003, 7.699, -7.702], [1.934, 3.938, -7.649], [5.87, 0.07, -7.614], [5.898, 3.966, -7.592], [3.894, 3.934, -6.248], [3.907, -0.02, -6.227], [0.014, 3.926, -6.22], [0.041, -0.003, -6.27], [3.921, 5.881, -4.852], [3.921, 1.96, -4.852], [0.0, 5.881, -4.852], [0.0, 1.96, -4.852], [5.881, 1.96, -3.465], [5.881, 5.881, -3.465], [1.96, 1.96, -3.465], [1.96, 5.881, -3.465], [5.881, 3.921, -2.079], [5.881, 0.0, -2.079], [1.96, 3.921, -2.079], [1.96, 0.0, -2.079], [0.0, 0.0, -0.693], [0.0, 3.921, -0.693], [3.921, 0.0, -0.693], [3.921, 3.921, -0.693], [0.0, 1.96, 0.693], [0.0, 5.881, 0.693], [3.921, 1.96, 0.693], [3.921, 5.881, 0.693], [1.96, 5.881, 2.079], [1.96, 1.96, 2.079], [5.881, 5.881, 2.079], [5.881, 1.96, 2.079], [1.96, 0.0, 3.465], [1.96, 3.921, 3.465], [5.881, 0.0, 3.465], [5.881, 3.921, 3.465], [3.921, 3.921, 4.852], [3.921, 0.0, 4.852], [7.841, 3.921, 4.852], [7.841, 0.0, 4.852], [3.92, 5.881, 6.188], [3.927, 1.956, 6.294], [7.842, 5.867, 6.249], [7.823, 1.972, 6.238], [5.837, 5.842, 7.583], [2.006, 5.794, 7.59], [1.913, 1.968, 7.649], [5.916, 1.988, 7.7], [1.982, 7.772, 8.93], [5.914, 7.781, 8.995], [5.807, 3.976, 9.081], [1.941, 3.904, 9.091], [0.068, 7.025, 10.262], [3.927, 0.173, 10.292], [7.792, 4.577, 10.31], [3.877, 4.074, 10.581], [3.674, 6.147, 11.834], [1.906, 1.17, 12.03], [5.947, 0.675, 12.315], [7.664, 3.306, 12.41], [0.107, 6.549, 12.681], [4.215, 3.021, 12.676], [5.794, 5.132, 12.843], [1.996, 3.94, 13.678], [2.232, 6.527, 13.907], [4.72, 6.797, 14.193], [6.062, 2.712, 14.331], [0.4, 0.378, 14.548], [4.424, 4.337, 14.754], [3.422, 1.385, 15.246], [7.433, 5.159, 15.302], [6.188, 0.235, 15.744], [2.443, 4.125, 16.059], [0.469, 2.218, 16.012], [4.406, 6.073, 16.315], [1.628, 7.068, 17.058], [5.464, 3.185, 17.229], [2.443, 2.245, 17.895], [6.456, 6.249, 17.909], [4.463, 0.343, 17.918], [0.506, 4.197, 17.938], [3.406, 5.142, 18.93], [7.454, 1.163, 18.683], [4.358, 2.238, 19.738], [0.535, 6.18, 19.727], [2.465, 0.279, 19.688], [6.402, 4.294, 19.732], [5.429, 7.195, 20.562], [1.414, 3.191, 20.579], [6.394, 2.239, 21.389], [2.476, 6.197, 21.559], [0.527, 0.315, 21.517], [4.404, 4.23, 21.452], [7.442, 5.292, 22.409], [3.354, 1.19, 22.406], [0.457, 2.348, 23.237], [4.515, 6.156, 23.245], [6.359, 0.312, 23.218], [2.461, 4.176, 23.246], [1.465, 7.153, 24.398], [5.378, 3.26, 23.926], [2.361, 2.199, 25.062], [6.456, 6.286, 25.097], [4.407, 0.204, 25.054], [0.605, 4.271, 25.128]]}}, {"contact_face": "(311)", "contact_strains_percent": [4.6, -5.4], "area_angstrom2": 46.1, "formula": "Ge27Rh22Si29Y15", "electron_barrier_eV": 0.35, "hole_barrier_eV": 0.68, "interface_energy_J_per_m2": -0.29, "rough_electron_barriers_at_the_semiconductors_upper_and_lower_faces_from_the_field_in_its_middle_eV": [0.3, 0.41], "depth_of_the_deepest_atom_whose_bonding_differs_from_the_bulks_angstrom": 4.1, "k_mesh": [6, 4, 1], "largest_force_eV_per_angstrom": 0.095, "relaxation_settled": true, "thickest_mixed_layer_angstrom": 4.6, "contact_atoms": 37, "contact_atoms_over_3.6_angstrom_from_the_semiconductors": 16, "structure_from_the_learned_potential": {"lattice_angstrom": [[3.921, 3.921, 0.0], [-7.841, 3.921, 0.0], [-1.843, 0.49, 39.922]], "species": ["Y", "Rh", "Rh", "Rh", "Y", "Si", "Y", "Rh", "Rh", "Rh", "Y", "Si", "Ge", "Si", "Ge", "Ge", "Y", "Si", "Si", "Si", "Ge", "Ge", "Ge", "Si", "Si", "Si", "Ge", "Ge", "Ge", "Si", "Si", "Si", "Ge", "Ge", "Ge", "Si", "Si", "Si", "Ge", "Ge", "Ge", "Si", "Si", "Si", "Ge", "Ge", "Ge", "Si", "Si", "Si", "Ge", "Ge", "Ge", "Si", "Si", "Si", "Ge", "Ge", "Ge", "Si", "Si", "Si", "Ge", "Ge", "Ge", "Y", "Y", "Si", "Y", "Si", "Rh", "Rh", "Rh", "Y", "Rh", "Rh", "Rh", "Rh", "Y", "Y", "Rh", "Y", "Rh", "Rh", "Rh", "Y", "Rh", "Y", "Rh", "Rh", "Rh", "Y", "Rh"], "cartesian_positions_angstrom": [[-3.968, 3.231, -15.539], [-2.998, 6.111, -15.322], [-1.213, 2.404, -15.124], [0.767, 4.382, -15.064], [-6.221, 5.475, -15.236], [-1.47, 4.614, -14.228], [3.296, 3.818, -13.404], [-5.552, 3.037, -13.109], [0.21, 2.884, -12.614], [-3.62, 5.064, -12.712], [-2.669, 2.241, -12.433], [-5.96, 5.25, -12.43], [-1.369, 4.891, -11.737], [-0.033, 1.312, -10.67], [-4.688, 3.688, -10.785], [-3.901, 6.488, -10.553], [0.07, 3.914, -9.652], [-1.96, 1.943, -9.211], [-5.834, 5.651, -9.233], [-1.974, 5.996, -9.128], [-2.039, 3.934, -7.679], [2.047, 3.868, -7.652], [-5.879, 3.896, -7.588], [-3.931, 3.916, -6.231], [0.019, 0.001, -6.222], [-0.001, 3.926, -6.286], [-3.921, 5.881, -4.852], [0.0, 1.96, -4.852], [-3.921, 1.96, -4.852], [-1.96, 1.96, -3.465], [-1.96, 5.881, -3.465], [1.96, 1.96, -3.465], [-1.96, 3.921, -2.079], [-5.881, 3.921, -2.079], [1.96, 3.921, -2.079], [0.0, 0.0, -0.693], [0.0, 3.921, -0.693], [-3.921, 3.921, -0.693], [0.0, 1.96, 0.693], [-3.921, 1.96, 0.693], [-3.921, 5.881, 0.693], [-1.96, 5.881, 2.079], [1.96, 1.96, 2.079], [-1.96, 1.96, 2.079], [-5.881, 3.921, 3.465], [1.96, 3.921, 3.465], [-1.96, 3.921, 3.465], [0.0, 3.921, 4.852], [-3.921, 3.921, 4.852], [0.0, 0.0, 4.852], [-3.932, 1.952, 6.244], [-3.908, 5.886, 6.239], [-0.003, 1.958, 6.244], [-1.964, 5.872, 7.655], [1.971, 1.979, 7.619], [-1.973, 1.918, 7.63], [-5.864, 3.955, 9.001], [1.958, 3.899, 9.058], [-2.007, 3.869, 9.011], [-7.79, 4.049, 10.416], [-3.953, 3.936, 10.457], [-0.061, 3.869, 10.429], [-3.521, 6.013, 11.777], [-0.008, 1.966, 12.006], [-0.385, 5.859, 11.834], [1.922, 3.949, 12.705], [-2.269, 3.869, 13.047], [-4.141, 6.001, 14.284], [-6.738, 4.726, 14.95], [-3.785, 1.605, 14.59], [-2.026, 5.783, 15.473], [1.748, 4.0, 15.384], [-3.983, 3.826, 15.396], [-1.193, 2.969, 16.057], [-4.439, 6.222, 16.597], [-0.866, 0.652, 17.775], [-2.856, 4.61, 17.793], [1.105, 2.614, 17.75], [-5.899, 3.746, 18.047], [-3.67, 1.535, 17.674], [-1.218, 3.001, 18.966], [-4.423, 6.19, 19.724], [-1.586, 5.334, 20.09], [0.392, 1.375, 20.046], [-3.558, 3.353, 20.1], [1.264, 4.427, 20.464], [-5.855, 3.72, 21.264], [-1.242, 3.012, 21.959], [-6.23, 6.07, 22.331], [-4.251, 2.097, 22.456], [-8.204, 4.08, 22.35], [-3.375, 5.177, 22.614], [1.283, 4.437, 23.618]]}, "structure_relaxed_in_r2scan": {"lattice_angstrom": [[3.921, 3.921, 0.0], [-7.841, 3.921, 0.0], [-1.835, 0.51, 39.91]], "species": ["Y", "Rh", "Rh", "Rh", "Y", "Si", "Y", "Rh", "Rh", "Rh", "Y", "Si", "Ge", "Si", "Ge", "Ge", "Y", "Si", "Si", "Si", "Ge", "Ge", "Ge", "Si", "Si", "Si", "Ge", "Ge", "Ge", "Si", "Si", "Si", "Ge", "Ge", "Ge", "Si", "Si", "Si", "Ge", "Ge", "Ge", "Si", "Si", "Si", "Ge", "Ge", "Ge", "Si", "Si", "Si", "Ge", "Ge", "Ge", "Si", "Si", "Si", "Ge", "Ge", "Ge", "Si", "Si", "Si", "Ge", "Ge", "Ge", "Y", "Y", "Si", "Y", "Si", "Rh", "Rh", "Rh", "Y", "Rh", "Rh", "Rh", "Rh", "Y", "Y", "Rh", "Y", "Rh", "Rh", "Rh", "Y", "Rh", "Y", "Rh", "Rh", "Rh", "Y", "Rh"], "cartesian_positions_angstrom": [[-3.975, 3.209, -15.517], [-2.997, 6.088, -15.322], [-1.233, 2.379, -15.138], [0.768, 4.36, -15.104], [-6.241, 5.451, -15.193], [-1.465, 4.592, -14.216], [3.33, 3.771, -13.373], [-5.544, 3.01, -13.055], [0.214, 2.85, -12.631], [-3.578, 5.031, -12.676], [-2.665, 2.206, -12.456], [-5.934, 5.227, -12.399], [-1.322, 4.818, -11.734], [-0.018, 1.323, -10.674], [-4.666, 3.672, -10.762], [-3.92, 6.512, -10.541], [0.087, 3.897, -9.606], [-2.0, 1.977, -9.202], [-5.843, 5.62, -9.272], [-1.976, 6.002, -9.137], [-2.033, 3.942, -7.66], [2.051, 3.885, -7.64], [-5.874, 3.9, -7.589], [-3.934, 3.923, -6.223], [0.033, 0.001, -6.216], [0.006, 3.931, -6.274], [-3.921, 5.881, -4.852], [0.0, 1.96, -4.852], [-3.921, 1.96, -4.852], [-1.96, 1.96, -3.465], [-1.96, 5.881, -3.465], [1.96, 1.96, -3.465], [-1.96, 3.921, -2.079], [-5.881, 3.921, -2.079], [1.96, 3.921, -2.079], [0.0, 0.0, -0.693], [0.0, 3.921, -0.693], [-3.921, 3.921, -0.693], [0.0, 1.96, 0.693], [-3.921, 1.96, 0.693], [-3.921, 5.881, 0.693], [-1.96, 5.881, 2.079], [1.96, 1.96, 2.079], [-1.96, 1.96, 2.079], [-5.881, 3.921, 3.465], [1.96, 3.921, 3.465], [-1.96, 3.921, 3.465], [0.0, 3.921, 4.852], [-3.921, 3.921, 4.852], [0.0, 0.0, 4.852], [-3.928, 1.953, 6.246], [-3.908, 5.882, 6.238], [0.001, 1.956, 6.238], [-1.964, 5.856, 7.657], [1.973, 1.96, 7.614], [-1.963, 1.925, 7.623], [-5.867, 3.934, 9.002], [1.964, 3.893, 9.034], [-1.998, 3.861, 9.021], [-7.804, 4.027, 10.41], [-3.955, 3.916, 10.45], [-0.039, 3.849, 10.417], [-3.498, 5.997, 11.779], [0.013, 1.948, 11.972], [-0.33, 5.832, 11.838], [1.935, 3.946, 12.729], [-2.232, 3.865, 12.992], [-4.089, 6.025, 14.224], [-6.715, 4.754, 14.856], [-3.799, 1.644, 14.597], [-2.026, 5.825, 15.475], [1.697, 4.051, 15.415], [-3.966, 3.863, 15.393], [-1.206, 3.01, 16.065], [-4.477, 6.272, 16.556], [-0.852, 0.682, 17.796], [-2.872, 4.638, 17.819], [1.094, 2.625, 17.795], [-5.903, 3.766, 17.98], [-3.669, 1.545, 17.635], [-1.238, 3.017, 18.981], [-4.421, 6.203, 19.696], [-1.588, 5.363, 20.092], [0.379, 1.383, 20.06], [-3.579, 3.375, 20.092], [1.25, 4.428, 20.461], [-5.857, 3.728, 21.264], [-1.259, 3.016, 21.958], [-6.239, 6.065, 22.316], [-4.238, 2.094, 22.426], [-8.21, 4.099, 22.326], [-3.377, 5.187, 22.625], [1.284, 4.426, 23.616]]}}], "notes_on_the_results": {"notes": ["in all of its cells the two crystals have mixed, so the interface isn't abrupt: the barrier there is that of the mixed layer found, and not of the contact's own crystal and face, and the interface energy includes the heat of that reaction, as far as this thin cell and short search let it go", "the search could add or remove atoms at the chemical potentials given, as if from a reservoir, and the interface energy includes what that gained; had the two crystals been their only source, with pure elements left over, the same cells would give 0.25 J/m², or less if those elements reacted in turn"]}, "run_times": ["structure search with the learned potential PET-MAD, 3 runs (93 to 158 atoms): 454 to 859 s each on 16 vCPUs (AMD EPYC, Intel Xeon).", "r²SCAN relaxation in our DFT code, 2 runs (93 to 130 atoms): 142 to 181 s each on 16 vCPUs (AMD EPYC).", "r²SCAN single point in our DFT code (130 atoms): 1,129 s on 16 vCPUs (Intel Xeon).", "r²SCAN single point in our DFT code (93 atoms): 126 s on 16 vCPUs (AMD EPYC)."]}